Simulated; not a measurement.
{"formula": "Y2TeS2", "space_group": "Immm", "property": "Seebeck coefficient against doping and temperature", "of": {"carriers": "holes"}, "method": {"name": "Boltzmann equation at a constant relaxation time, on r²SCAN's bands with spin–orbit coupling and without rVV10", "program": "The DFT code and BoltzTraP2 26.3.1", "known_error": "In our only tests with gaps over 1 eV in r²SCAN, on three oxides and TiCoSb, whose gaps reach 2.2 eV, it fell short of all 14 measured coefficients, typically by a third."}, "notes": ["BoltzTraP2 interpolated the bands from 286 k-points that symmetry leaves distinct, and misses further points near the edges by about 1 meV.", "Each mass is that of one parabolic band with as many holes and the same conductivity or Seebeck coefficient.", "The values without an axis are for grains of all orientations side by side.", "While one sign of carrier conducts, the coefficient depends on how the relaxation time changes with energy, and not on its length. The second set of values has scattering in proportion to the density of states, which in doped crystals missed measurements by more, nearly always falling short, and sometimes had the wrong sign.", "The highest power factor is sought among the dopings of 10¹⁷ to 10²¹ per cm³ that give the coefficient the carriers' own sign, and leave the Fermi level within 0.5 eV of the gap.", "Doping only moves the Fermi level in the static crystal's bands, which is crude at 10²¹ per cm³. Phonon drag and polarons are left out, and whether the crystal can be so doped or so heated isn't calculated.", "The remaining notes are on the crystal's structure and ground state.", "The gap in r²SCAN+rVV10 is typically 20 to 30% too narrow, by our tests.", "With spin–orbit coupling a gap in r²SCAN+rVV10 is usually too narrow, so it needn't be nearer the real one than the gap without."], "structure": {"cell": {"a": 4.179, "b": 5.343, "c": 13.375}, "sites": [["Y", "4i", 0, 0, 0.1668], ["Te", "2b", 0, 0.5, 0.5], ["S", "4j", 0.5, 0, 0.2981]], "relaxed_in": "r²SCAN+rVV10", "starting_structure": "a calculated one from the Materials Project"}, "values": {"net_doping_per_cm3": [1e+18, 1e+19, 1e+20, 1e+21], "seebeck_coefficient_microvolt_per_K": {"300 K": [485, 298, 170, 83], "600 K": [676, 479, 294, 139], "900 K": [750, 552, 356, 174]}, "seebeck_coefficient_with_scattering_by_density_of_states_microvolt_per_K": {"300 K": [376, 186, 28, -20], "600 K": [526, 329, 142, 5], "900 K": [618, 420, 225, 58]}, "seebeck_coefficient_by_axis_microvolt_per_K": {"a": {"300 K": [479, 292, 161, 82], "600 K": [669, 472, 287, 136], "900 K": [745, 547, 352, 170]}, "b": {"300 K": [467, 280, 164, 86], "600 K": [674, 478, 295, 146], "900 K": [756, 558, 363, 182]}, "c": {"300 K": [510, 325, 199, 85], "600 K": [697, 499, 311, 144], "900 K": [760, 562, 366, 178]}}, "conductivity_over_relaxation_time_1e18_per_ohm_m_s": {"300 K": [0.052, 0.51, 4.1, 23], "600 K": [0.026, 0.26, 2.4, 17], "900 K": [0.016, 0.16, 1.6, 13]}, "conductivity_over_relaxation_time_by_axis_1e18_per_ohm_m_s": {"a": {"300 K": [0.11, 1.1, 8.4, 44], "600 K": [0.053, 0.52, 4.8, 33], "900 K": [0.032, 0.32, 3.1, 25]}, "b": {"300 K": [0.013, 0.12, 0.89, 5.2], "600 K": [0.006, 0.059, 0.55, 3.9], "900 K": [0.0038, 0.038, 0.37, 3.0]}, "c": {"300 K": [0.032, 0.31, 2.9, 20], "600 K": [0.02, 0.2, 1.9, 14], "900 K": [0.013, 0.13, 1.3, 11]}}, "fermi_level_below_the_valence_band_top_eV": {"300 K": [-0.07, -0.01, 0.07, 0.17], "600 K": [-0.25, -0.13, -0.01, 0.13], "900 K": [-0.47, -0.29, -0.11, 0.08]}, "conductivity_mass_in_electron_masses": {"300 K": [0.54, 0.56, 0.69, 1.2], "600 K": [1.1, 1.1, 1.2, 1.7], "900 K": [1.7, 1.7, 1.8, 2.2]}, "seebeck_mass_in_electron_masses": {"300 K": [0.93, 1.0, 1.6, 2.9], "600 K": [2.1, 2.1, 2.2, 2.7], "900 K": [2.4, 2.4, 2.5, 2.5]}, "highest_power_factor_over_relaxation_time_1e10_W_per_m_K2_s": {"300 K": 18, "600 K": 34, "900 K": 39}, "doping_at_that_power_factor_per_cm3": {"300 K": 5e+20, "600 K": 7e+20, "900 K": 9e+20}, "seebeck_coefficient_at_that_power_factor_microvolt_per_K": {"300 K": 111, "600 K": 161, "900 K": 182}, "gap_of_these_bands_eV": 2.07}, "ground_state": {"method": "r²SCAN+rVV10", "program": "dft", "energy_above_hull_meV_per_atom": 15, "magnetic_order": "none"}, "notes_on_the_results": {"notes": ["The bands have a gap of 2.07 eV, against a gap of 2.18 eV without spin–orbit coupling.", "Within 0.3 eV of their top, the valence bands have maxima at Γ (one valley), at the zone-boundary point k = (0, 0.5, 0.5) (2 valleys, 0.10 eV lower) and at a point near k = (0.45, 0, 0.99) (2 valleys, 0.13 eV lower). Here k is in the reciprocal axes of the conventional cell. Valleys with a barrier of under 15 meV between them count as one."]}, "run_times": {"this_property": ["r²SCAN single point, 2 runs (5 atoms): 5 s (72 k-points) and 8 s (240 k-points) on 4 vCPUs (AMD EPYC).", "r²SCAN single point with band energies, 2 runs (5 atoms, 72 k-points): 6 s (bands at 48 k-points) and 9 s (bands at 78 k-points) on 4 vCPUs (AMD EPYC).", "r²SCAN+SOC single point with band energies, 3 runs (5 atoms, 72 k-points): from 9 s (bands at 48 k-points) to 14 s (bands at 144 k-points) on 16 vCPUs (AMD EPYC), summing to 36 s.", "r²SCAN+SOC single point with band energies (5 atoms, 72 k-points, bands at 4 k-points): 11 s on 4 vCPUs (AMD EPYC).", "BoltzTraP2, band interpolation and Boltzmann transport (5 atoms, 7 bands, 286 irreducible k-points): 11 s on 4 vCPUs (Intel Xeon).", "BoltzTraP2, band interpolation and search for valleys (5 atoms, 7 bands, 286 irreducible k-points): 7 s on 4 vCPUs (AMD EPYC).", "Together these used 13 vCPU-minutes."]}}